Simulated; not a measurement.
{"formula": "ZrSiS", "space_group": "P4/nmm", "property": "sound speeds, the Debye temperature, and rough estimates of the thermal conductivity", "method": {"name": "Christoffel's equation for sound, starting from the crystal as relaxed in rev-vdW-DF2", "program": "VASP 6.6.1", "run_in": "rev-vdW-DF2", "by_quantity": ["Debye temperature, longitudinal speed of sound, transverse speed of sound: rev-vdW-DF2, from the elastic constants"], "in_general": "The elastic constants, from strained cells in the ground state's own method, give the speeds and the Debye temperature. Cahill's model gives the conductivity of a glass, and Slack's formula a rough one for the crystal, with no scattering calculated and the anharmonicity guessed from Poisson's ratio. In our test on 51 measured crystals, with r²SCAN's elastic constants, Slack's was typically off by a factor of 2.6, either way. The ground state's own program gives the stresses. Our own scripts fit the elastic constants to them, and apply the published formulas."}, "structure": {"origin_choice": 2, "cell": {"a": 3.55, "c": 8.073}, "sites": [["Zr", "2c", 0.25, 0.25, 0.2704], ["Si", "2a", 0.75, 0.25, 0], ["S", "2c", 0.25, 0.25, 0.621]], "relaxed_in": "rev-vdW-DF2", "starting_structure": "a measured one from the Crystallography Open Database"}, "values": {"longitudinal_sound_speed_of_a_polycrystal_in_km/s": 7.24, "shear_sound_speed_of_a_polycrystal_in_km/s": 4.36, "Debye_mean_of_the_sound_speeds_in_km/s": 4.8, "highest_sound_speed_in_any_direction_in_km/s": 7.76, "lowest_sound_speed_in_any_direction_in_km/s": 4.05, "acoustic_impedance_of_a_polycrystal_in_MRayl": 35.8, "Debye_temperature_from_the_elastic_constants_in_K": 557, "least_lattice_thermal_conductivity_at_300_K_by_Cahill's_model_in_W/(m_K)": 1.11, "lattice_thermal_conductivity_at_300_K_by_Slack's_formula_in_W/(m_K)": null}, "notes_on_the_results": {"notes": ["Sound, from the elastic constants by VASP's rev-vdW-DF2: in a polycrystal 7.24 km/s lengthwise and 4.36 in shear, from a bulk modulus of 134 GPa, a shear modulus of 93.9 GPa and a density of 4.94 g/cm³. Its acoustic impedance is 35.8 MRayl.", "The three waves' speeds in km/s are 7.27, 5.13 and 4.22 along a; 6.72, 4.22 and 4.22 along c. Over all directions they range from 4.05 to 7.76.", "Debye temperature: 557 K, from a mean speed of 4.80 km/s, which is over the single crystal's directions and weights the slowest waves most.", "Cahill's model gives 1.11 W/(m K) at 300 K for the conductivity that its lattice would have as a glass, which is roughly the least that it could have.", "In rev-vdW-DF2 it is a metal, whose electrons carry and scatter heat, so Slack's estimate is left out."]}, "run_times": {"this_calculation": ["The learned potential PET-OMat, finite-difference Hessian to precondition DFT's relaxation, 4 runs (6 atoms): 11 s each on 4 vCPUs (AMD EPYC), summing to 44 s.", "VASP, rev-vdW-DF2 relaxation in a fixed cell for the elastic constants, 4 runs (6 atoms, 3,249 k-points, 3 steps): 7.9 to 25 min each on 16 vCPUs, summing to 55 min.", "Together these used 15 vCPU-hours."]}}